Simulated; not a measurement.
{"formula": "RhTe6I3", "space_group": "R-3c", "property": "band gap", "method": {"name": "HSE06, without phonons or spin–orbit coupling, but for the values that name the coupling", "program": "dft", "known_error": "In our tests on 13 compounds of Ru, Rh or Os without moments, to which it gave under 2.3 eV, HSE06's gap was always wider than the measured one, by 0.35 eV on average."}, "notes": ["The change that spin–orbit coupling makes to the gap is from HSE06 made self-consistent with it.", "HSE06's band edges weren't searched for again with the coupling, so its gap with that may really be narrower.", "Coordinates of k are in the reciprocal axes of the conventional cell."], "caution": "The crystal's structure or ground state is in some doubt; see the notes after the results.", "values": {"band_gap_eV": 1.43, "gap_type": "direct", "valence_top_at": "zone-boundary point k = (0.5, 0.5, 0)", "conduction_bottom_at": "zone-boundary point k = (0.5, 0.5, 0)", "least_direct_gap_eV": 1.43, "band_gap_with_spin_orbit_eV": 1.28, "gap_type_with_spin_orbit": "indirect, but nearly direct", "least_direct_gap_with_spin_orbit_eV": 1.31}, "structure": {"cell": {"a": 15.436, "c": 9.989}, "sites": [["Rh", "6a", 0, 0, 0.25], ["Te", "36f", 0.0679, 0.1635, 0.095], ["I", "18e", 0.7319, 0, 0.25]], "relaxed_in": "r²SCAN+rVV10", "starting_structure": "a calculated one from the Materials Project"}, "ground_state": {"method": "r²SCAN+rVV10", "program": "dft", "energy_above_hull_meV_per_atom": 0, "band_gap_eV": 1.11, "band_gap_with_spin_orbit_eV": 1.0, "magnetic_order": "none"}, "notes_on_the_results": {"notes": ["The remaining notes are on the crystal's structure and ground state.", "The ground state's band edges weren't searched for again with spin–orbit coupling, so its gap with that may be too wide."]}, "run_times": {"this_property": ["HSE06 single point with band energies (20 atoms, 3×3×3 k-mesh, bands at 5 k-points): 65 s on 32 vCPUs (AMD EPYC).", "HSE06 single point with band energies (20 atoms, 2×2×2 k-mesh, bands at 1 k-point): 26 s on 16 vCPUs (AMD EPYC).", "HSE06+SOC single point with band energies (20 atoms, 2×2×2 k-mesh, bands at 1 k-point): 1.9 min on 32 vCPUs (AMD EPYC).", "Together these used 1.7 vCPU-hours."]}}